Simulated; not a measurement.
{"formula": "CmSb5O12", "space_group": "R-3m", "property": "band gap", "method": {"name": "HSE06, without phonons or spin–orbit coupling, but for the values that name the coupling", "program": "dft", "known_error": "We have no test on such magnets, and in our tests on four magnetic dioxides of actinides HSE06 missed the measured gap by 0.3 eV on average."}, "notes": ["The least direct gap is taken within one spin.", "That is with the moments along c, and is only an estimate, since a magnet's band edges may be other states in the two methods.", "Coordinates of k are in the reciprocal axes of the conventional cell.", "The remaining notes are on the crystal's structure and ground state.", "Nearly all the compounds of Cm from which the hull is built are copies of like elements' compounds, so a missing competing phase is likelier than usual.", "r²SCAN can choose the wrong magnetic order, or give one to a crystal that really has none."], "caution": "The crystal's structure or ground state is in some doubt; see the notes after the results.", "values": {"band_gap_eV": 4.65, "gap_type": "indirect", "valence_top_at": "zone-boundary point k = (0, 0.5, 1)", "conduction_bottom_at": "zone-boundary point k = (0.5, 0, 0.5)", "least_direct_gap_eV": 4.87, "least_direct_gap_at": "zone-boundary point k = (0.5, 0, 0.5)", "band_gap_with_spin_orbit_eV": 4.27}, "structure": {"cell": {"a": 7.291, "c": 16.285}, "sites": [["Cm", "3a", 0, 0, 0], ["Sb", "6c", 0, 0, 0.3505], ["Sb", "9d", 0.5, 0, 0.5], ["O", "18h", 0.1244, 0.8756, 0.1325], ["O", "18h", 0.1321, 0.8679, 0.715]], "relaxed_in": "r²SCAN", "starting_structure": "a guess, made by putting other elements into another crystal's structure, with its cell estimated from like compounds, by learned potentials and a fit to DFT's volumes"}, "ground_state": {"method": "r²SCAN", "program": "dft", "energy_above_hull_meV_per_atom": 5, "band_gap_eV": 3.79, "band_gap_with_spin_orbit_eV": 3.41, "magnetic_order": "ferromagnetic", "kind_of_order_is_decided_in_this_method": false}, "notes_on_the_results": {"notes": ["Both edges belong to the majority spin.", "The gap with spin–orbit coupling is HSE06's, less the 0.38 eV that the coupling takes from the gap in r²SCAN on this structure.", "The remaining notes are on the crystal's structure and ground state.", "The magnetic order is undecided, since the lowest states are too close to rank with confidence."]}, "run_times": {"this_property": ["HSE06 single point with band energies (18 atoms, 3×3×3 k-mesh, bands at 4 k-points, spin-polarised): 66 s on 16 vCPUs (AMD EPYC)."]}}